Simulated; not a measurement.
{"formula": "FeOCl", "space_group": "Pmmn", "property": "the elastic constants, and the bulk, shear and Young's moduli, in a hybrid", "method": {"name": "small strains in a hybrid, starting from the crystal as relaxed in r²SCAN0", "program": "dft", "run_in": "r²SCAN0", "as_run": ["The DFT code strained the relaxed crystal in r²SCAN0. Its stresses aren't corrected for its coarse k-mesh, since r²SCAN may not hold this insulator's state."], "by_quantity": ["bulk modulus: r²SCAN0, Hill's mean"], "in_general": "The crystal is strained slightly along each independent direction, in the hybrid that relaxed it and its own magnetic order. Each cell's atoms are relaxed on a coarse k-mesh, and r²SCAN's change of stress on a fine one corrects for that, except in a magnetic or correlated insulator, or where a strain nearly closes r²SCAN's gap. The moduli are Hill's means at 0 K. The DFT code relaxes the crystal and each strained cell's atoms, and gives the stresses. Our own scripts combine them and fit the constants."}, "caution": "Some of these results are doubtful; see the notes after them.", "values": {"bulk_modulus_in_GPa": 33, "shear_modulus_in_GPa": 22, "Young's_modulus_in_GPa": 54}, "structure": {"origin_choice": 2, "cell": {"a": 3.297, "b": 3.765, "c": 8.192}, "sites": [["Fe", "2a", 0.25, 0.25, 0.109], ["O", "2b", 0.25, 0.75, 0.0445], ["Cl", "2b", 0.25, 0.75, 0.683]], "relaxed_in": "r²SCAN0", "starting_structure": "a measured one from the Crystallography Open Database"}, "notes_on_the_results": {"notes": ["The DFT code strained the relaxed crystal in r²SCAN0. Its stresses aren't corrected for its coarse k-mesh, since r²SCAN may not hold this insulator's state.", "Elastic constants in GPa (atoms relaxed under strains of about 1%, x along a and y in the plane of a and b, averaged over magnetic domains): C₁₁ = 165, C₁₂ = 55.6, C₁₃ = 5.9, C₂₂ = 157, C₂₃ = 5.0, C₃₃ = 14.7, C₄₄ = 5.4, C₅₅ = 6.5, C₆₆ = 63.6.", "A polycrystal, by Hill's mean: bulk modulus 33.1 GPa, shear modulus 21.9 GPa, Young's modulus 53.8 GPa, Poisson's ratio 0.23. The crystal is so anisotropic that the mean is only a rough guide, since Reuss's and Voigt's bounds put the bulk modulus between 14.0 and 52.3 GPa and the shear modulus between 10.6 and 33.2 GPa."]}, "run_times": {"this_calculation": ["r²SCAN0 relaxation in a fixed cell for the elastic constants, 9 runs (12 atoms, 32 k-points, spin-polarised): from 2.5 min (2 steps) to 18 min (6 steps) on 16 vCPUs, summing to 76 min."]}}